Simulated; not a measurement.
{"formula": "ScRh2Sb2", "space_group": "Pmmn", "property": "optical response and colour of a metal", "method": {"name": "r²SCAN", "program": "dft", "known_error": "In our tests on 21 metals, its reflectance near 633 nm missed the measured one by 4 percentage points in the median, but by 19 to 28 in copper, TiN and AuAl₂, and in an earlier test by 38 in VN."}, "notes": ["The spectrum is that of independent particles, without local fields or spin–orbit coupling. The free electrons' damping isn't calculated, but taken as 0.1 eV. The transitions between bands are smeared by 0.1 eV, and their lifetimes, which would smooth peaks and dips, are left out.", "A reflectance is a flat surface's at normal incidence, and the colour is that of its mirror reflection in daylight. They and ε are means over polarisations. The film is free-standing and has that mean ε, and the sunlight is AM1.5G. The sphere is far smaller than the wavelength, and a value for a range is a mean over photon energy.", "The lowest plasmon is taken as the first energy at which ε₁ rises through zero with an ε₂ under 2, or under 5 if that zero is sharp. The strongest peak of energy loss can lie far higher. Over 8 eV ε₁ often grazes zero, so the plasmon can be many eV wide, and another zero could have counted. Its energy hasn't been tested against measurement."], "values": {"unscreened_plasma_energy_of_free_electrons_eV": 3.33, "least_unscreened_plasma_energy_over_polarisations_eV": 2.15, "polarisation_of_plasmon_and_onset": "along b", "lowest_plasmon_eV": 17.32, "interband_onset_eV": null, "reflectance_percent": {"450 nm": 43, "550 nm": 46, "633 nm": 52, "650 nm": 52}, "permittivity_at_633_nm": {"ε1": 1.3, "ε2": 19}, "interband_ε2": {"0.5 eV": 33, "0.75 eV": 34, "1 eV": 26, "1.25 eV": 20, "1.5 eV": 22, "2 eV": 18, "3 eV": 12, "5 eV": 12}, "colour_CIELAB": {"L*": 74, "a*": 3, "b*": 5, "C*": 6}, "sunlight_absorbed_by_an_opaque_piece_percent": 48, "daylight_through_a_10_nm_film_percent": 29, "width_of_hyperbolic_range_eV": 0.0, "absorption_of_a_small_sphere_in_water_um2_per_um3": {"400 to 700 nm": 15, "700 to 1350 nm": 5.6}, "mean_interband_ε2_from_800_to_2500_nm": 27}, "structure": {"origin_choice": 2, "cell": {"a": 4.262, "b": 4.587, "c": 10.022}, "sites": [["Sc", "2a", 0.25, 0.25, 0.1784], ["Rh", "2b", 0.25, 0.75, 0.3419], ["Rh", "2b", 0.25, 0.75, 0.972], ["Sb", "2a", 0.25, 0.25, 0.4858], ["Sb", "2a", 0.25, 0.25, 0.8309]], "relaxed_in": "r²SCAN", "starting_structure": "a calculated one from the Alexandria database"}, "ground_state": {"method": "r²SCAN", "program": "dft", "energy_above_hull_meV_per_atom": 96, "magnetic_order": "none"}, "notes_on_the_results": {"notes": ["The free electrons' plasma energy is 3.33 eV (3.4 along a, 4.2 along b and 2.1 along c). The plasmon is given for light polarised along b, where the crystal conducts best. That polarisation's ε₁ first rises through zero at 1.39 eV, but with an ε₂ of 16 that is too damped to count as a plasmon. The lowest zero that is sharp, or has little loss, is the plasmon at 17.32 eV.", "For light polarised along b, the ε₂ of the transitions between bands is already over 1 at 0.3 eV, the lowest energy that is looked at, so no onset is given. A clear window, in which it stays under 1 just above the plasmon, is looked for only where the plasmon lies under 5 eV.", "At 633 nm, by axis, ε is 2.9 + 16i along a, −3.8 + 18i along b and 4.9 + 23i along c. Depending on the polarisation, it reflects 48% along a, 56% along b and 53% along c, a contrast of 9 points by the unrounded values.", "The absorption of a small sphere of it in water has no strong, clear peak between 0.5 and 5 eV, but rises to 43 μm² per μm³ by 5 eV. The sphere's plasmon needs ε₁ near −3.5 and a small ε₂.", "From 0.50 eV to 1.38 eV, ε₁ is negative for one polarisation and positive for another, and that is the widest of several such stretches. But to count as hyperbolic it has to be larger in size than ε₂ in both, and no such range is 0.05 eV wide. Within that stretch it comes nearest at 1.12 eV, where ε is −1.8 + 26i along a, −16 + 23i along b and 19 + 26i along c."]}, "run_times": {"this_property": ["r²SCAN single point with independent-particle optics (10 atoms, 294 k-points, 147-point k-mesh for the optics, 163 bands, k·p interpolation between the k-points): 2.2 min on 4 vCPUs (AMD EPYC)."]}}